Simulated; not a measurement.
{"formula": "La4ScIn3", "space_group": "I4/mmm", "property": "relaxed structure and formation energy", "method": {"name": "r²SCAN", "program": "dft", "known_error": "On alloys and other crystals with few anions or none in our tests, it missed measured formation enthalpies by 0.05 eV per atom and volumes by 1.5% on average. Its competing phases and elements may have used any of our builds. Put on one zero, their energies agreed within 0.13 meV per atom in nine of ten, but about one magnetic run in fifty ended in another state."}, "notes": ["A learned potential took the relaxation's first steps, and DFT finished it. No distortion of lower symmetry was looked for, except any that an order of spins or orbitals brings, so the crystal may be unstable against one.", "The hull is built from a list of measured and predicted phases of these elements, in the same method. Most of those were relaxed by a learned potential and then loosely by DFT, which in a few left the potential's cell as it was.", "In our tests the cohesive energies of 22 transition metals missed by 0.4 eV per atom on average, and a compound carries its elements' errors in proportion.", "The states at the Fermi level are averaged over about 0.1 eV.", "A label such as In1 counts that element's sites, in the structure's order.", "The formation energy is relative to double hcp La, hcp Sc (ferromagnetic in r²SCAN, unlike the real metal; the moments lower that metal by about 40 meV per Sc atom) and tetragonal In.", "Our list of phases has no other structure of this formula, so none was compared.", "r²SCAN can give a metal moments that are too large, or that the real one lacks, and can choose the wrong order."], "structure": {"cell": {"a": 5.028, "c": 19.251}, "sites": [["La", "8g", 0, 0.5, 0.1279], ["Sc", "2a", 0, 0, 0], ["In", "2b", 0, 0, 0.5], ["In", "4e", 0, 0, 0.2506]], "relaxed_in": "r²SCAN", "before_relaxation": {"source": "a calculated one from the Alexandria database", "space_group": "I4/mmm", "cell": {"a": 4.966, "c": 19.412}, "sites": [["La", "8g", 0, 0.5, 0.1275], ["Sc", "2a", 0, 0, 0], ["In", "2b", 0, 0, 0.5], ["In", "4e", 0, 0, 0.2506]]}}, "values": {"formation_energy_eV_per_atom": -0.446, "energy_above_hull_meV_per_atom": 95, "cohesive_energy_eV_per_atom": 3.81, "band_gap_eV": 0.0, "states_at_fermi_level_per_eV_per_atom": 0.91, "unenhanced_sommerfeld_coefficient_mJ_per_K2_per_mol_of_atoms": 2.15, "density_g_per_cm3": 6.45, "volume_Å3_per_atom": 30.42, "magnetic_order": "antiferromagnetic", "kind_of_order_is_decided_in_this_method": true, "net_moment_μB_per_formula_unit": 0.0, "dimensions_of_bonding": 3, "is_polar": false, "nearest_neighbours_Å": {"La–In": 3.43, "La–Sc": 3.52}, "neighbours": {"La": "6 In (2 at 3.43, 2 at 3.45 and 2 at 3.52 Å), 2 Sc at 3.52 Å and 4 La at 3.56 Å [cuboctahedron]", "Sc": "8 La at 3.52 Å and 4 In at 3.56 Å [cuboctahedron]", "In1": "8 La at 3.52 Å and 4 Sc at 3.56 Å [cuboctahedron]", "In2": "8 La (4 at 3.43 and 4 at 3.45 Å) and 4 In at 3.56 Å [cuboctahedron]"}, "lowest_mixture_of_other_formulas": [{"formula": "La5In3", "space_group": "I4/mcm", "share_of_atoms": 0.75, "formation_energy_eV_per_atom": -0.547, "structure_is_by_analogy": true}, {"formula": "Sc2In", "space_group": "P6_3/mmc", "share_of_atoms": 0.188, "formation_energy_eV_per_atom": -0.477, "structure_is_from": "the Materials Project"}, {"formula": "LaIn", "space_group": "I4/mmm", "share_of_atoms": 0.062, "formation_energy_eV_per_atom": -0.66, "structure_is_from": "our own calculations"}], "energy_above_that_mixture_meV_per_atom": 95}, "run_times": {"relaxation_and_ground_state": ["The learned potential PET-MAD, first guess at the structure, which DFT may not use (8 atoms): 11 s on 4 vCPUs (AMD EPYC).", "r²SCAN single point, 15 runs: from 12 s (8 atoms, 147 k-points, light settings) to 2.0 min (8 atoms, 147 k-points, spin-polarised, light settings) on 4 vCPUs (Intel Xeon), summing to 14 min.", "r²SCAN single point, 6 runs (16 atoms, spin-polarised): from 10 s to 19 s (both of those: 64 k-points, light settings) on 16 vCPUs (AMD EPYC), summing to 88 s.", "r²SCAN relaxation, 2 runs (8 atoms, 243 k-points): 7 s (5 steps) and 35 s (spin-polarised, 11 steps) on 16 vCPUs (AMD EPYC).", "r²SCAN single point with band energies (16 atoms, 196 k-points, bands at 79 k-points, spin-polarised): 48 s on 16 vCPUs (AMD EPYC).", "Together these used 1.8 vCPU-hours."]}}